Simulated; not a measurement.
{"series": "on bare Mo(110): W(CO)₆ loses one CO after another, the first as it arrives from the gas", "what_changes": "the number of ligands already lost", "about": "These values are gathered from the members' own records, and the series may have further members that aren't given here. A pair of members is compared in the methods that have both. The methods disagree on it if two put it in opposite orders, each by more than any stated margin, and it's otherwise too close to tell if one is within that margin. Signs are counted likewise. A percentage is null where the mean size is within the margin. Agreement between methods doesn't show that they're right.", "quantities": [{"quantity": "the largest rise on the whole way from the reactants to the products, any desorption included, in eV", "methods_and_checks": [{"for": ["0"], "about": "Plane-wave PAW DFT on slabs in the DFT code, with no zero-point terms. A learned potential proposed the structures, r²SCAN+rVV10 converged them, and any other method is a single point on those. This sort of step missed our check against measurements. Against 10 barriers from the gas to the dissociation of H₂, CH₄ and NH₃ on elemental metals, derived from experiments, r²SCAN+rVV10 was off by 0.34 eV on average (55% of their mean size), and too low in 9. Of 24 differences over 0.3 eV between those cases, r²SCAN+rVV10 had the right sign in 24, and was off by 0.26 eV (35%) on average. Most of the references are for a rigid face, where ours relaxes. That of H₂ on Ru is on the way in from the gas, where ours is a later saddle. No precursor was checked. RPBE has no dispersion term, so can put a state that dispersion binds, as it does a large adsorbed molecule, far too high. The methods' agreement is therefore also counted without it."}, {"for": ["1"], "about": "Plane-wave PAW DFT on slabs in the DFT code, with no zero-point terms. A learned potential proposed the structures, r²SCAN+rVV10 converged them, and any other method is a single point on those. This sort of step hasn't been checked against measurements. Where 17 of our saddles' energies from the gas were set against experiments, mostly for small molecules on silicon and metals, r²SCAN+rVV10 was off by 0.38 eV on average (70% of their mean size), and too low in 16. On the same structures the error was 0.30 eV (55%) in rev-vdW-DF2, 0.28 eV (51%) in RPBE. RPBE has no dispersion term, so can put a state that dispersion binds, as it does a large adsorbed molecule, far too high. The methods' agreement is therefore also counted without it."}], "members": [{"member": "0", "r²SCAN+rVV10": 0.07, "rev-vdW-DF2": 0.18, "RPBE": 0.24}, {"member": "1", "note": "Its own record lists a doubt. ", "r²SCAN+rVV10": 0.56, "rev-vdW-DF2": 0.49, "RPBE": 0.47}], "agreement": {"margin": 0.03, "all methods but RPBE": {"on_each_member's_sign": {"agree": 2, "disagree": 0}, "on_each_pair's_order": {"agree": 1, "disagree": 0}}, "all methods": {"on_each_member's_sign": {"agree": 2, "disagree": 0}, "on_each_pair's_order": {"agree": 1, "disagree": 0}}, "rev-vdW-DF2 against r²SCAN+rVV10": {"on_each_member's_sign": {"agree": 2, "disagree": 0}, "on_each_pair's_order": {"agree": 1, "disagree": 0}, "mean_difference": 0.02, "mean_absolute_difference_as_percent_of_the_mean_size": 28.6, "mean_absolute_difference_in_changes_between_members_as_percent_of_their_mean_size": 36.7}, "RPBE against r²SCAN+rVV10": {"on_each_member's_sign": {"agree": 2, "disagree": 0}, "on_each_pair's_order": {"agree": 1, "disagree": 0}, "mean_difference": 0.04, "mean_absolute_difference_as_percent_of_the_mean_size": 41.3, "mean_absolute_difference_in_changes_between_members_as_percent_of_their_mean_size": 53.1}}}, {"quantity": "the reaction energy, in eV"}]}